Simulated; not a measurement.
{"formula": "La2MgPd2", "space_group": "P4/mbm", "property": "plasma frequency and Fermi velocity", "method": {"name": "r²SCAN", "program": "The DFT code and BoltzTraP2 26.3.1", "known_error": "In our tests on 28 metals, its plasma frequencies missed the measured ones by 13% in the median and were mostly too high, most of all in the magnets Fe and FeSn, at 1.7 and 2.6 times the measured."}, "notes": ["BoltzTraP2 interpolated the bands from 564 irreducible k-points. The sums over the Fermi surface are at 300 K, without spin–orbit coupling. The plasma frequency is Drude's, unscreened. All electrons are taken to have one mean free path λ, which isn't calculated. Correlations that make electrons heavier are left out."], "structure": {"cell": {"a": 7.88, "c": 4.035}, "sites": [["La", "4g", 0.172, 0.672, 0], ["Mg", "2b", 0, 0, 0.5], ["Pd", "4h", 0.3692, 0.8692, 0.5]], "relaxed_in": "r²SCAN", "starting_structure": "a calculated one from the Open Quantum Materials Database"}, "values": {"plasma_frequency_eV": 3.26, "rms_fermi_velocity_1e5_m_per_s": 3.93, "resistivity_times_mean_free_path_1e-16_ohm_m2": 19.3, "lowest_plasma_frequency_eV": 3.15, "highest_plasma_frequency_eV": 3.47, "resistivity_times_mean_free_path_along_best_axis_1e-16_ohm_m2": 15.8, "resistivity_times_mean_free_path_along_worst_axis_1e-16_ohm_m2": 21.7}, "ground_state": {"method": "r²SCAN", "program": "dft", "energy_above_hull_meV_per_atom": 0, "magnetic_order": "none"}, "notes_on_the_results": {"notes": ["The plasma frequency is 3.15 eV in the ab plane and 3.47 along c, with a root mean square of 3.26. On their own k-mesh, these sums have 0.66 states per eV and atom at the Fermi level.", "The resistivity times λ is 21.7 × 10⁻¹⁶ Ω m² in the ab plane and 15.8 along c, with a harmonic mean of 19.3."]}, "run_times": {"this_property": ["r²SCAN single point with band energies (10 atoms, 180 k-points, bands at 42 k-points): 21 s on 4 vCPUs (AMD EPYC).", "r²SCAN single point with band energies, 6 runs (10 atoms, 180 k-points): from 12 s (bands at 96 k-points) to 28 s (bands at 564 k-points) on 16 vCPUs (AMD EPYC), summing to 2.0 min.", "BoltzTraP2, band interpolation and Boltzmann transport, 4 runs (10 atoms): from 3 s (7 bands, 42 irreducible k-points) to 7 s (8 bands, 564 irreducible k-points) on 4 vCPUs (AMD EPYC), summing to 19 s.", "Together these used 35 vCPU-minutes."]}}